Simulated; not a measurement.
{"formula": "CaSiO3", "space_group": "P-1", "property": "surface energy and band edges", "of": {"face": "(1 0 0)", "termination": "O (out of CaO), with O at 0.86 Å, Ca (out of CaO) at 1.14 Å and SiO at 1.28 Å beneath it as cut"}, "method": {"name": "r²SCAN on a slab, with HSE06 for the band edges that are marked so", "program": "dft", "known_error": "In our tests on ten faces, ionisation energies were on average 0.4 eV off in HSE06 and 0.8 in r²SCAN, and up to 1.1 and 1.7 too low (MgO), and seven faces' affinities 0.3 and 0.4 eV off on average, and up to 0.9 and 1.2; the surface energy is untested."}, "notes": ["The band edges are the crystal's own, and leave out the face's states in the gap.", "The cut isn't flat, but goes round some atoms.", "The cut breaks 17.2 Ca–O (2.35 to 2.68 Å) bonds per nm², for the two new faces together.", "The slab is bare and stoichiometric. A learned potential (PET-OMat) chose its cut and starting positions, from which r²SCAN relaxed it, with its middle held. A reconstruction may have been missed.", "The remaining notes are on the crystal's structure and ground state.", "A real form can lie above another if it is made at high pressure or temperature. DFT can also misrank two forms, as r²SCAN puts rutile above anatase, and hcp Co above bcc.", "The gap in r²SCAN is typically 20 to 30% too narrow, by our tests."], "structure": {"cell": {"a": 6.653, "b": 6.696, "c": 9.276, "alpha": 69.73, "beta": 83.48, "gamma": 75.99}, "sites": [["Ca", "2i", 0.0741, 0.4214, 0.3354], ["Ca", "2i", 0.238, 0.2554, 0.0005], ["Ca", "2i", 0.41, 0.7677, 0.3524], ["Si", "2i", 0.0428, 0.0219, 0.6988], ["Si", "2i", 0.2704, 0.7736, 0.9845], ["Si", "2i", 0.3927, 0.661, 0.7062], ["O", "2i", 0.0431, 0.7305, 0.4035], ["O", "2i", 0.1281, 0.6001, 0.0603], ["O", "2i", 0.1364, 0.0044, 0.8628], ["O", "2i", 0.1399, 0.1106, 0.264], ["O", "2i", 0.2449, 0.9012, 0.6135], ["O", "2i", 0.2677, 0.471, 0.7431], ["O", "2i", 0.386, 0.8432, 0.0946], ["O", "2i", 0.4127, 0.3831, 0.4058], ["O", "2i", 0.4534, 0.6898, 0.8648]], "relaxed_in": "r²SCAN", "starting_structure": "a measured one from the Crystallography Open Database", "slab": {"atoms": 90, "thickness_A": 19.4, "surface_cell": {"a": 6.7, "b": 9.28, "gamma": 69.7}}}, "values": {"surface_energy_J_per_m2": 0.76, "ionisation_energy_eV": 7.77, "electron_affinity_eV": 2.22, "ionisation_energy_hse06_eV": 8.58, "electron_affinity_hse06_eV": 1.99, "gap_at_face_eV": 4.29, "filled_surface_states_above_valence_top_eV": 1.0, "empty_surface_states_below_conduction_bottom_eV": 0.26, "tensile_surface_stress_averaged_over_directions_N_per_m": 1.1, "outer_atoms_move_out_from_slab_middle_A": {"O": -0.14}}, "ground_state": {"method": "r²SCAN", "program": "dft", "energy_above_hull_meV_per_atom": 14, "magnetic_order": "none"}, "notes_on_the_results": {"notes": ["The remaining notes are on the crystal's structure and ground state.", "The crystal lies 14 meV per atom above another structure of this formula, a measured one (COD 9005777) in space group P-1 too but with its atoms arranged differently."]}, "run_times": {"this_property": ["The learned potential PET-OMat, first guess at the structure, which DFT may not use (30 atoms): 9 s on 4 vCPUs (AMD EPYC).", "The learned potential PET-OMat, screening and relaxations of candidate slabs, 4 runs: from 3.1 min (at most 128 atoms, 1 face) to 17 min (at most 128 atoms, 14 faces) on 16 vCPUs, summing to 29 min.", "r²SCAN relaxation in a fixed cell, 6 runs (cell with vacuum): from 76 s (60 atoms, 6 k-points, 6 steps) to 4.7 min (90 atoms, 6 k-points, 8 steps) on 16 vCPUs, summing to 15 min.", "r²SCAN single point, 12 runs: from 5 s (30 atoms, 36 k-points) to 57 s (90 atoms, 12 k-points, cell with vacuum) on 16 vCPUs, summing to 5.7 min.", "r²SCAN single point with band energies, 3 runs (90 atoms, cell with vacuum): from 87 s (12 k-points, bands at 20 k-points) to 2.1 min (9 k-points, bands at 17 k-points) on 16 vCPUs (AMD EPYC), summing to 5.5 min.", "r²SCAN single point with band energies, 2 runs (30 atoms, bands at 1 k-point): 18 s (18 k-points) and 22 s (24 k-points) on 4 vCPUs (AMD EPYC).", "HSE06 single point with band energies (30 atoms, 18 k-points, bands at 1 k-point): 61 s on 16 vCPUs (AMD EPYC).", "HSE06 single point, 3 runs (60 atoms, 4 k-points, cell with vacuum): 7.2 to 15 min each on 16 vCPUs (AMD EPYC), summing to 37 min.", "Together these used 25 vCPU-hours.", "These runs were for 3 cuts of its faces together."]}}